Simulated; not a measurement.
{"formula": "C14H15N3O3", "space_group": "P-1", "property": "orbital make-up of the electronic states", "method": {"name": "r²SCAN+rVV10, with Löwdin's projections of the states", "program": "our DFT code", "known_error": "In our tests on 61 crystals, our DFT code and VASP agreed within 0.05 eV on a centre and 1 point on a share nine times in ten, but another choice of orbitals often changes a share by 10 to 60% of itself, and typically moves a centre by 0.1 eV, or by 0.3 for an early metal's d and 0.7 for a metal's p."}, "notes": ["Our DFT code projects the states on free atoms' orbitals, made orthogonal by Löwdin's method, and our own script averages over energy, so counts and shares are approximate.", "A shell's centre is the mean energy of the middle 80% of its filled states, over all its element's atoms, and its marks are the means around their 10% and 90% points. Its count includes its share of the bonds, so a formally empty shell has one too.", "Energies are from the valence-band top, and states are counted down to −12 eV. A shell may have gaps between its marks, so its centre is a mean and needn't be a level. Weight in a distant band can pull a mark far out, and the centre too.", "The shares of the highest filled and the lowest empty state are means over any states that are degenerate with them. Those within 0.3 eV can differ, since a flatter band nearby can outweigh that state.", "The rest of the states lies in shells that aren't named, such as most elements' outer s, or in no orbital, as between the atoms.", "The remaining notes are on the crystal's structure and ground state.", "In a crystal of molecules, the gap in r²SCAN+rVV10 was typically 35 to 45% narrower than by G₀W₀ in our tests."], "caution": "Some of these results are doubtful; see the notes after them.", "structure": {"cell": {"a": 8.645, "b": 8.735, "c": 8.847, "alpha": 80.19, "beta": 84.98, "gamma": 67.22}, "sites": [["C", "2i", 0.0501, 0.0935, 0.1988], ["C", "2i", 0.1123, 0.1144, 0.3293], ["C", "2i", 0.1385, 0.099, 0.0596], ["C", "2i", 0.1672, 0.5716, 0.0989], ["C", "2i", 0.1698, 0.6041, 0.3494], ["C", "2i", 0.2549, 0.1194, 0.6172], ["C", "2i", 0.2595, 0.1471, 0.3244], ["C", "2i", 0.2837, 0.1315, 0.0506], ["C", "2i", 0.3022, 0.6203, 0.0605], ["C", "2i", 0.3061, 0.6542, 0.3227], ["C", "2i", 0.3197, 0.172, 0.4636], ["C", "2i", 0.3432, 0.1607, 0.1802], ["C", "2i", 0.3634, 0.7026, 0.454], ["C", "2i", 0.3729, 0.6628, 0.1735], ["H", "2i", 0.0675, 0.9245, 0.7947], ["H", "2i", 0.0428, 0.1104, 0.4369], ["H", "2i", 0.1059, 0.4579, 0.7464], ["H", "2i", 0.0924, 0.0807, 0.9568], ["H", "2i", 0.1371, 0.2149, 0.6496], ["H", "2i", 0.1107, 0.5379, 0.0117], ["H", "2i", 0.1146, 0.5974, 0.4641], ["H", "2i", 0.2168, 0.5654, 0.6984], ["H", "2i", 0.2345, 0.004, 0.6161], ["H", "2i", 0.3454, 0.0954, 0.7051], ["H", "2i", 0.3521, 0.1391, 0.943], ["H", "2i", 0.3497, 0.6267, 0.9433], ["H", "2i", 0.4028, 0.3204, 0.6515], ["H", "2i", 0.4766, 0.7034, 0.1431], ["H", "2i", 0.4956, 0.2281, 0.2645], ["O", "2i", 0.2206, 0.4558, 0.7489], ["O", "2i", 0.2795, 0.7244, 0.5748], ["O", "2i", 0.4795, 0.2003, 0.1626], ["N", "2i", 0.1006, 0.5642, 0.241], ["N", "2i", 0.4338, 0.2364, 0.443], ["N", "2i", 0.4902, 0.2722, 0.5669]], "relaxed_in": "r²SCAN+rVV10", "starting_structure": "a measured one from the Crystallography Open Database"}, "values": {"filled_shells": {"C 2p": {"electrons_per_atom": 2.7, "centre_eV": -5.22, "lower_mark_eV": -9.5, "upper_mark_eV": -1.4}, "H 1s": {"electrons_per_atom": 0.6, "centre_eV": -6.27, "lower_mark_eV": -10.1, "upper_mark_eV": -3.5}, "O 2p": {"electrons_per_atom": 4.8, "centre_eV": -4.21, "lower_mark_eV": -8.3, "upper_mark_eV": -1.4}, "N 2p": {"electrons_per_atom": 3.4, "centre_eV": -4.98, "lower_mark_eV": -10.3, "upper_mark_eV": -1.1}}, "shares_within_0.3_eV_of_the_valence_band_top_percent": {"C 2p": 60, "N 2p": 19, "O 2p": 19, "the rest": 2}, "shares_within_0.3_eV_of_the_conduction_band_bottom_percent": {"C 2p": 76, "O 2p": 10, "N 2p": 9, "H 1s": 2, "the rest": 3}, "shares_of_the_highest_filled_state_percent": {"C 2p": 59, "N 2p": 24, "O 2p": 15, "the rest": 2}, "shares_of_the_lowest_empty_state_percent": {"C 2p": 76, "O 2p": 10, "N 2p": 9, "H 1s": 2, "the rest": 3}}, "ground_state": {"method": "r²SCAN+rVV10", "program": "our DFT code", "energy_above_hull_meV_per_atom": 205, "magnetic_order": "none"}, "notes_on_the_results": {"notes": ["What a shell has below the lowest energy that is counted, as in the 2s bands of N, O and F, is left out, so its count can be short. That limit may run through a band here, so the marks and centres of H 1s and N 2p may depend on it.", "The remaining notes are on the crystal's structure and ground state.", "Its volume ends 9% smaller than in the measured structure from which it began. The calculation leaves out thermal and zero-point expansion."]}, "run_times": {"this_property": ["Our DFT code, r²SCAN+rVV10 single point with density of states (70 atoms, 48 k-points, 7×7×7 k-mesh for the density of states): 2.5 min on 16 vCPUs (AMD EPYC)."]}}